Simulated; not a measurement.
{"formula": "K3MoF7", "space_group": "Cm", "property": "lattice thermal conductivity", "of": {"temperature_K": 600}, "method": {"name": "the phonons' Boltzmann equation by relaxation times, with three-phonon and isotope scattering but none by spins, and wave-like tunnelling between branches, on forces from r²SCAN+U", "program": "The DFT code and phono3py 4.13, with our own scripts for the force constants", "known_error": "In our tests near 300 K, some in PBEsol, crystals that were too anharmonic for this method or had imaginary modes came out at 0.3 to 4 times the measured value."}, "notes": ["The crystal is taken as perfectly ordered, and any mixing of its elements on one kind of site, as in a solid solution, would usually lower the conductivity, and greatly if their masses differ widely.", "The forces are those of the ferromagnetic state that was calculated, at 0 K. Heat that the spins carry is left out, and so is their scattering of phonons. That scattering would lower the lattice's part, above all where the spins are disordered. In our test at 300 K, MnF₂, MnO and MnTe, and NiO and Fe₂O₃ with a U, came out at 0.7 to 1.4 times their measured conductivities, but Cr₂O₃ at 3.4 times.", "An element's sites are numbered in the order in which the structure lists them.", "Wavevectors q are in the reciprocal axes of the conventional cell.", "The remaining notes are on the crystal's structure and ground state.", "The gap in r²SCAN+U may be too narrow, but a U on Mo or W can also open a gap in a crystal that is really a metal.", "r²SCAN+U can choose the wrong magnetic order, or give one to a crystal that really has none."], "caution": "Some of these results are doubtful; see the notes after them.", "values": {"conductivity_W_per_m_K": null}, "structure": {"cell": {"a": 8.416, "b": 8.129, "c": 6.759, "beta": 124.55}, "sites": [["K", "2a", 0, 0, 0], ["K", "4b", 0.007, 0.2662, 0.517], ["Mo", "2a", 0.4595, 0, 0.9831], ["F", "2a", 0.1666, 0, 0.7637], ["F", "2a", 0.3655, 0, 0.2047], ["F", "2a", 0.6357, 0, 0.8695], ["F", "4b", 0.1379, 0.3333, 0.2296], ["F", "4b", 0.3784, 0.213, 0.7865]], "relaxed_in": "r²SCAN+U (U = 2.7 eV on Mo)", "starting_structure": "a calculated one from the Open Quantum Materials Database"}, "ground_state": {"method": "r²SCAN+U", "program": "dft", "energy_above_hull_meV_per_atom": 0, "magnetic_order": "ferromagnetic", "kind_of_order_is_decided_in_this_method": false}, "notes_on_the_results": {"notes": ["The conductivity isn't settled, since the fitted force constants give imaginary phonons, among them one of 16i cm⁻¹ at q = (2/3, 0, −7/12) (in the Brillouin zone of Cm), with 70% of its kinetic energy on F (54% on F4 and 13% on F5), 19% on K (13% on K2) and 11% on Mo, so the crystal may be unstable at 0 K in this method, though the error from the fit or the k-points can be as large in a soft mode.", "With the imaginary modes simply left out, phono3py gives 0.62 W/(m K) at 600 K, as a mean over directions, with principal values from 0.53 to 0.67. That is by relaxation times and tunnelling, and without four-phonon scattering. It may be far off, and counts as no value. In our test in DFT, five real crystals with modes of up to 110i cm⁻¹ came out at 0.3 to 1.9 times their measured conductivities.", "Its harmonic spectrum, by frozen waves, leaves it unsettled whether any mode is imaginary. The lowest came out at 14i cm⁻¹ at q = (2/3, 0, −2/3).", "The remaining notes are on the crystal's structure and ground state.", "The magnetic order is undecided, since the lowest states are too close to rank with confidence."]}, "run_times": {"this_property": ["Drawing of randomly displaced supercells: 2 s on 4 vCPUs (AMD EPYC).", "r²SCAN+U single point, 134 runs (spin-polarised): from 6 s (33 atoms, 2×2×2 k-mesh) to 54 s (55 atoms, 6 k-points) on 16 vCPUs, summing to 41 min.", "r²SCAN+U single point, 12 runs (spin-polarised): from 25 s (33 atoms, 4 k-points) to 42 s (44 atoms, 3 k-points) on 4 vCPUs (Intel Xeon), summing to 7.1 min.", "PBEsol+U single point, 4 runs (11 atoms, spin-polarised): from 11 s (32 k-points, light settings) to 27 s (60 k-points) on 4 vCPUs (Intel Xeon), summing to 72 s.", "PBEsol+U single point (11 atoms, 245 k-points, spin-polarised): 23 s on 16 vCPUs (Intel Xeon).", "PBEsol+U search for the lowest filling of the orbitals, 2 runs (11 atoms, 18 k-points, spin-polarised, light settings): 7 to 21 s each on 4 vCPUs (Intel Xeon).", "PBEsol+U relaxation (11 atoms, 60 k-points, spin-polarised, 6 steps): 15 s on 16 vCPUs (Intel Xeon).", "PBEsol+U single point with band energies, 2 runs (11 atoms, 245 k-points, spin-polarised): 17 s (bands at 119 k-points) and 25 s (bands at 58 k-points) on 16 vCPUs.", "PBEsol+U DFPT permittivity and Born charges with their ground state (11 atoms, 60 k-points, further k-points of its own for the field's response, spin-polarised): 23 s on 16 vCPUs (Intel Xeon).", "phono3py, harmonic phonons, after a fit of force constants to given forces (11 atoms, 882 q-points): 2.1 min on 16 vCPUs (Intel Xeon).", "phono3py, phonon Boltzmann transport by relaxation times with three-phonon scattering, after a fit of force constants to given forces (11 atoms, 882 q-points): 5.2 min on 16 vCPUs (Intel Xeon).", "Together these used 14 vCPU-hours."]}}